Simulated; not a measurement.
{"formula": "Cs2MgMnBr6", "space_group": "R-3m", "property": "magnetic ground state among collinear orders", "method": {"name": "r²SCAN+U+rVV10 (U = 1.7 eV on Mn)", "program": "dft", "known_error": "On oxides and halides with a U in our tests, it told rightly whether a magnet has a net moment or is an antiferromagnet in 158 of 184, missed measured ordered moments by 0.3 μB on average, and gave an order to 10 of 11 that really have none. Its competing phases and elements may have used any of our builds. Put on one zero, their energies agreed within 0.13 meV per atom in nine of ten, but about one magnetic run in fifty ended in another state."}, "notes": ["The moments are spins alone, and a site's is that within a sphere whose radius is about 0.4 of its atom's shortest bond.", "A label such as Mn1 counts that element's sites, in the structure's order.", "In our tests on five chlorides and bromides, the gap in r²SCAN with a U was up to 1.5 eV too narrow."], "caution": "Some of these results are doubtful; see the notes after them.", "values": {"magnetic_order": "antiferromagnetic", "kind_of_order_is_decided_in_this_method": true, "net_moment_μB_per_formula_unit": 0.0, "site_moments_μB": {"Mn1": [4.55, -4.55], "Mn2": [4.54, -4.54]}, "list_of_orders": [{"order": "the ground state's order (spins opposed in 2/3 of the Mn1–Mn1 pairs at 7.58 Å and 2/3 of the Mn1–Mn2 pairs at 7.68 Å)", "energy_meV_per_magnetic_atom": -1.8}, {"order": "spins opposed in 2/3 of the Mn1–Mn1 pairs at 7.58 Å and half of the Mn1–Mn2 pairs at 7.68 Å", "energy_meV_per_magnetic_atom": -1.6}, {"order": "spins opposed in 2/3 of the Mn1–Mn1 pairs at 7.58 Å and 1/3 of the Mn1–Mn2 pairs at 7.68 Å", "energy_meV_per_magnetic_atom": -1.5}, {"order": "parallel spins", "energy_meV_per_magnetic_atom": 0}]}, "structure": {"cell": {"a": 7.584, "c": 37.869}, "sites": [["Cs", "6c", 0, 0, 0.1255], ["Cs", "6c", 0, 0, 0.2916], ["Mg", "6c", 0, 0, 0.4139], ["Mn", "3a", 0, 0, 0], ["Mn", "3b", 0, 0, 0.5], ["Br", "18h", 0.162, 0.838, 0.4569], ["Br", "18h", 0.1663, 0.8337, 0.041]], "relaxed_in": "r²SCAN+U+rVV10 (U = 1.7 eV on Mn)", "starting_structure": "a calculated one from the Alexandria database"}, "ground_state": {"method": "r²SCAN+U+rVV10", "program": "dft", "energy_above_hull_meV_per_atom": 13}, "notes_on_the_results": {"notes": ["By their coarse meshes of k-points, the list's energies can be several meV off.", "Spins are opposed in 2/3 of the Mn1–Mn1 pairs at 7.58 Å and in 2/3 of the Mn2–Mn2 pairs at 7.58 Å. The spins form alternating (110) layers, 3.8 Å apart. With its spins parallel, the net moment is 5.00 μB per formula unit, which counts the spin outside the spheres too. The spins lie 7.6 Å or more apart and hardly couple, so they would be paramagnetic at all but the lowest temperatures.", "This is the lowest state found from six collinear starts. The list's distances and energies, per Mn, are from rougher runs with fewer k-points, on the structure relaxed from parallel spins. With the full k-points, and relaxed only where that promised a gain, this state lies 1.8 meV per Mn below parallel spins. Relaxing this order promised next to no gain, so its structure is the one to which the parallel start relaxed. The list leaves out further states, from −0.8 up."]}}